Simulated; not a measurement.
{"formula": "Ca2Au7Ga2", "space_group": "C2/m", "property": "Bader charges", "method": {"name": "r²SCAN, with Bader's analysis of the density", "program": "our DFT code", "known_error": "In our tests on over 100 crystals, our DFT code's and VASP's mean charges of an element differed by 0.01 e in the median, and by about 0.3 e at most, in perchlorates, where our DFT code's match a calculation with all the electrons."}, "notes": ["Sites are numbered by element in the order of the structure's list, and are given only where an element's atoms differ by 0.05 e or more.", "A Bader charge is not an oxidation state: in a salt it's usually smaller, and in an alloy it also counts how the atoms share the space.", "Our own script averages the atoms' charges, and gives any maximum of the density on a bond between two like atoms of a non-metal or metalloid to those atoms.", "Electrons between the atoms, as in an electride, count as an atom's unless the density has a maximum there.", "The values leave out spin–orbit coupling."], "values": {"mean_charges_e": {"Ca": 1.48, "Au": -0.58, "Ga": 0.56}, "charges_of_unlike_sites_e": {"Au1": -0.52, "Au2": -0.59, "Au3": -0.59}, "mean_basin_volumes_Å3": {"Ca": 13.9, "Au": 23.8, "Ga": 16.1}}, "structure": {"cell": {"a": 10.272, "b": 9.157, "c": 5.378, "beta": 116.48}, "sites": [["Ca", "4g", 0, 0.2465, 0], ["Au", "2c", 0, 0, 0.5], ["Au", "4i", 0.2778, 0, 0.0085], ["Au", "8j", 0.1605, 0.2569, 0.6431], ["Ga", "4i", 0.2763, 0, 0.5152]], "relaxed_in": "r²SCAN", "starting_structure": "a calculated one from the Alexandria database"}, "ground_state": {"method": "r²SCAN", "program": "our DFT code", "energy_above_hull_meV_per_atom": 75, "magnetic_order": "none"}, "run_times": {"this_property": ["Our DFT code, r²SCAN single point with Bader charges (11 atoms, 441 k-points): 17 s on 16 vCPUs (Intel Xeon)."]}}